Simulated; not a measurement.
{"formula": "DyCo6Ge6", "space_group": "P6/mmm", "property": "shifts of the vibrations at Γ with pressure", "method": {"name": "harmonic modes at Γ, from force constants by displacements in r²SCAN, in cells with 2% less and more volume, with the shape and atoms relaxed, in the same magnetic order", "program": "Our DFT code, with our own scripts for the modes and their slopes", "known_error": "In our only test on a metal, Sb, the slope was nearly twice the measured one, while in 14 insulators without moments, half of 62 measured slopes, all under 10 cm⁻¹ per GPa, were met within 0.4."}, "notes": ["A Grüneisen parameter is −d ln ν/d ln V, and a slope is that times the frequency over the bulk modulus, both at zero pressure and 0 K.", "A line whose frequency is imaginary or zero is given no shift.", "In our tests, two codes' Grüneisen parameters differed by up to 0.15 for lines above 170 cm⁻¹, and mostly by up to 0.4 for those from 90 to 150, and none under 90 was compared. For a line near 90 cm⁻¹ that pressure softens fast, they were −5.9 and −4.4.", "The magnetic order lowers the symmetry, and so splits some lines. Their means are given.", "A negative frequency is an imaginary one.", "The k-points can move a metal's low modes far: in our tests a denser mesh raised one by half in one metal, and made a large imaginary one real in another.", "Our tests of these vibrations against measurement had no crystal with a partly filled 4f shell in the core.", "The remaining notes are on the crystal's structure and ground state.", "Dy is calculated as trivalent, with its 4f electrons held in the core, so their moment and levels are left out. Its PAW file is pslibrary's, regenerated with an added f projector that was set by agreement with VASP.", "r²SCAN puts the magnetic metals Cr, Fe and Co too low in energy beside many of their compounds, so one that has been made can seem unstable, most of all where that element is among its competing phases.", "r²SCAN can give a metal moments that are too large, or that the real one lacks, and can choose the wrong order."], "caution": "Some of these results are doubtful; see the notes after them.", "structure": {"cell": {"a": 5.067, "c": 7.781}, "sites": [["Dy", "1a", 0, 0, 0], ["Co", "6i", 0.5, 0, 0.2511], ["Ge", "2c", "1/3", "2/3", 0], ["Ge", "2d", "1/3", "2/3", 0.5], ["Ge", "2e", 0, 0, 0.3454]], "relaxed_in": "r²SCAN", "starting_structure": "a calculated one from the Materials Project"}, "values": {"highest_mode_slope_cm-1_per_GPa": null, "highest_mode_gruneisen_parameter": null, "least_gruneisen_parameter_of_modes_from_50_cm-1": null, "modes": [{"frequency_cm-1": -91, "symmetry": "B2g", "allowed_in": "neither Raman nor infrared", "gruneisen_parameter": null, "slope_cm-1_per_GPa": null, "kinetic_energy_and_motion": "Co 100%"}, {"frequency_cm-1": -75, "symmetry": "B1u", "allowed_in": "neither Raman nor infrared", "gruneisen_parameter": null, "slope_cm-1_per_GPa": null, "kinetic_energy_and_motion": "Co 100%"}, {"frequency_cm-1": 85, "symmetry": "E1u", "allowed_in": "infrared", "gruneisen_parameter": null, "slope_cm-1_per_GPa": null, "kinetic_energy_and_motion": "Dy 49%, Ge 49%"}, {"frequency_cm-1": 95, "symmetry": "A2u", "allowed_in": "infrared", "gruneisen_parameter": null, "slope_cm-1_per_GPa": null, "kinetic_energy_and_motion": "Dy 47%, Ge 38%, Co 15%"}, {"frequency_cm-1": 112, "symmetry": "E1g", "allowed_in": "Raman", "gruneisen_parameter": null, "slope_cm-1_per_GPa": null, "kinetic_energy_and_motion": "Ge 72%, Co 28%"}, {"frequency_cm-1": 121, "symmetry": "E2g", "allowed_in": "Raman", "gruneisen_parameter": null, "slope_cm-1_per_GPa": null, "kinetic_energy_and_motion": "Co 55%, Ge 45%"}, {"frequency_cm-1": 135, "symmetry": "E2u", "allowed_in": "neither Raman nor infrared", "gruneisen_parameter": null, "slope_cm-1_per_GPa": null, "kinetic_energy_and_motion": "Co 100%; stretches Co–Ge"}, {"frequency_cm-1": 137, "symmetry": "E1g", "allowed_in": "Raman", "gruneisen_parameter": null, "slope_cm-1_per_GPa": null, "kinetic_energy_and_motion": "Co 72%, Ge 28%; stretches Co–Ge"}, {"frequency_cm-1": 145, "symmetry": "E1u", "allowed_in": "infrared", "gruneisen_parameter": null, "slope_cm-1_per_GPa": null, "kinetic_energy_and_motion": "Ge 52%, Co 37%; stretches Co–Ge"}, {"frequency_cm-1": 157, "symmetry": "E1u", "allowed_in": "infrared", "gruneisen_parameter": null, "slope_cm-1_per_GPa": null, "kinetic_energy_and_motion": "Ge 79%, Co 19%"}, {"frequency_cm-1": 171, "symmetry": "B1g", "allowed_in": "neither Raman nor infrared", "gruneisen_parameter": null, "slope_cm-1_per_GPa": null, "kinetic_energy_and_motion": "Ge 81%, Co 19%"}, {"frequency_cm-1": 188, "symmetry": "E2g", "allowed_in": "Raman", "gruneisen_parameter": null, "slope_cm-1_per_GPa": null, "kinetic_energy_and_motion": "Ge 96%"}, {"frequency_cm-1": 201, "symmetry": "E1u", "allowed_in": "infrared", "gruneisen_parameter": null, "slope_cm-1_per_GPa": null, "kinetic_energy_and_motion": "Ge 69%, Dy 20%"}, {"frequency_cm-1": 221, "symmetry": "A1g", "allowed_in": "Raman", "gruneisen_parameter": null, "slope_cm-1_per_GPa": null, "kinetic_energy_and_motion": "Co 98%; stretches Co–Ge"}, {"frequency_cm-1": 226, "symmetry": "A2u", "allowed_in": "infrared", "gruneisen_parameter": null, "slope_cm-1_per_GPa": null, "kinetic_energy_and_motion": "Ge 91%; stretches Co–Ge"}, {"frequency_cm-1": 227, "symmetry": "B1g", "allowed_in": "neither Raman nor infrared", "gruneisen_parameter": null, "slope_cm-1_per_GPa": null, "kinetic_energy_and_motion": "Ge 100%; stretches Co–Ge"}, {"frequency_cm-1": 230, "symmetry": "E2g", "allowed_in": "Raman", "gruneisen_parameter": null, "slope_cm-1_per_GPa": null, "kinetic_energy_and_motion": "Ge 59%, Co 41%; stretches Co–Ge"}, {"frequency_cm-1": 250, "symmetry": "A2u", "allowed_in": "infrared", "gruneisen_parameter": null, "slope_cm-1_per_GPa": null, "kinetic_energy_and_motion": "Ge 71%, Dy 28%"}, {"frequency_cm-1": 266, "symmetry": "E1g", "allowed_in": "Raman", "gruneisen_parameter": null, "slope_cm-1_per_GPa": null, "kinetic_energy_and_motion": "Co 100%"}, {"frequency_cm-1": 278, "symmetry": "E1u", "allowed_in": "infrared", "gruneisen_parameter": null, "slope_cm-1_per_GPa": null, "kinetic_energy_and_motion": "Co 95%"}, {"frequency_cm-1": 284, "symmetry": "A2u", "allowed_in": "infrared", "gruneisen_parameter": null, "slope_cm-1_per_GPa": null, "kinetic_energy_and_motion": "Ge 53%, Co 46%; stretches Co–Ge"}, {"frequency_cm-1": 328, "symmetry": "A1g", "allowed_in": "Raman", "gruneisen_parameter": null, "slope_cm-1_per_GPa": null, "kinetic_energy_and_motion": "Ge 98%; stretches Ge–Ge"}, {"frequency_cm-1": 328, "symmetry": "B2u", "allowed_in": "neither Raman nor infrared", "gruneisen_parameter": null, "slope_cm-1_per_GPa": null, "kinetic_energy_and_motion": "Co 100%"}, {"frequency_cm-1": 347, "symmetry": "B1g", "allowed_in": "neither Raman nor infrared", "gruneisen_parameter": null, "slope_cm-1_per_GPa": null, "kinetic_energy_and_motion": "Co 81%, Ge 19%; stretches Co–Ge"}], "bulk_modulus_GPa": 144, "percent_change_of_axes_for_1_percent_of_volume": {"a": 0.38, "c": 0.24}}, "ground_state": {"method": "r²SCAN", "program": "our DFT code", "energy_above_hull_meV_per_atom": 78, "magnetic_order_without_4f_moments": "antiferromagnetic"}, "notes_on_the_results": {"notes": ["If it's really a metal, free electrons largely hide the infrared lines.", "An imaginary frequency means that in r²SCAN the crystal would distort along that vibration. Moving the atoms along the vibration at 91i cm⁻¹ would lower the space group to P-31m.", "No shift counts as a value, since the structure is unstable as calculated.", "Its harmonic spectrum, by frozen waves, has a mode of 90i cm⁻¹ at Γ, so the crystal may distort at 0 K, and all of this is for the undistorted structure. r²SCAN can invent an imaginary mode in a magnetic metal: in our test it gave a stable ferromagnet (hcp Co) a large one, in two programs.", "The remaining notes are on the crystal's structure and ground state.", "Another structure of this formula, one built by analogy with a form of DyFe₆Ge₆, in space group Cmc2_1, lies 5 meV per atom below the crystal."]}, "run_times": {"this_property": ["Our DFT code, r²SCAN relaxation in a fixed cell, 6 runs (13 atoms, 600 k-points, spin-polarised): from 62 s (2 steps) to 1.8 min (4 steps) on 16 vCPUs (AMD EPYC), summing to 8.5 min.", "Our DFT code, r²SCAN finite-difference Γ-point phonons with their ground state, 3 runs (13 atoms, 600 k-points, spin-polarised): 93 min to 2.2 h each on 16 vCPUs (Intel Xeon), summing to 5.6 h.", "Together these used 92 vCPU-hours."]}}